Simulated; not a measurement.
{"formula": "Rb3Bi2ScSe6", "space_group": "C2/m", "property": "refractive index and optical absorption", "method": {"name": "r²SCAN+rVV10 by independent particles, moved to HSE06's gap, without excitons, local fields, phonons or spin–orbit coupling", "program": "dft", "known_error": "In our tests on 54 crystals with direct gaps over 1.2 eV, it missed the refractive index measured below the gap by 3% on average, while Abbe numbers were about a quarter too high, and absorption near the edge was often only half the measured."}, "notes": ["If p, d or f levels of Bi form a band edge, spin–orbit coupling mixes them, which can brighten a weak or forbidden transition, though not one that parity forbids.", "The onsets share the error of HSE06's gap. In our tests on 56 compounds of Tl, Pb or Bi, HSE06 without spin–orbit coupling missed the measured gap by 0.5 eV on average, and was usually too wide.", "Coordinates of k are in the reciprocal axes of the conventional cell.", "The remaining notes are on the crystal's structure and ground state.", "Without spin–orbit coupling, the gap in r²SCAN+rVV10 of a compound of Pb, Bi or Po can be far wider than the real one, as it is in PbTe and Bi₂Te₃.", "With spin–orbit coupling a gap in r²SCAN+rVV10 is usually too narrow, so it needn't be nearer the real one than the gap without."], "caution": "Some of these results are doubtful; see the notes after them.", "structure": {"cell": {"a": 7.29, "b": 12.615, "c": 8.235, "beta": 107.14}, "sites": [["Rb", "2a", 0, 0, 0], ["Rb", "4g", 0, 0.3268, 0], ["Bi", "4h", 0, 0.1659, 0.5], ["Sc", "2d", 0, 0.5, 0.5], ["Se", "4i", 0.2527, 0, 0.6997], ["Se", "8j", 0.2225, 0.343, 0.6969]], "relaxed_in": "r²SCAN+rVV10", "starting_structure": "a calculated one from the Alexandria database"}, "values": {"refractive_index_at_long_wavelengths": 2.78, "electronic_permittivity": 7.72, "refractive_index_at_589_nm": 3.21, "refractive_index_at_589_nm_by_polarisation": {"perpendicular to the ab plane": 2.78, "along a": 3.4, "along b": 3.4}, "birefringence_at_long_wavelengths": 0.341, "birefringence_at_589_nm": 0.619, "abbe_number": null, "onset_of_direct_absorption_at_1_per_μm_eV": 2.73, "onset_above_band_gap_eV": 0.5, "onset_of_direct_absorption_at_10_per_μm_eV": 2.77, "direct_absorption_at_589_nm_per_μm": 0, "efficiency_of_an_ideal_solar_cell_0.5_μm_thick_by_direct_absorption_percent": 7.0}, "ground_state": {"method": "r²SCAN+rVV10", "program": "dft", "energy_above_hull_meV_per_atom": 3, "magnetic_order": "none"}, "notes_on_the_results": {"notes": ["Every transition is moved up by 0.27 eV, which makes the least direct gap 2.30 eV, as in HSE06. The band gap in HSE06 is 2.24 eV, and without phonons nothing is absorbed between the two.", "The transition across r²SCAN+rVV10's least direct gap, at the zone-boundary point k = (0, 0, 0.5), is forbidden or nearly so: its Kane energy 2|p|²/m is under 0.01 eV. The first transition at that point whose mean Kane energy is 1 eV or more lies 0.76 eV higher.", "Direct absorption that is under 1 per μm, but can still matter in a thick piece, begins at the least direct gap of 2.30 eV.", "The polarisations' onsets lie close together: their spread, from where one reaches 1 per μm to where all do, is 0.04 eV.", "Up to 9 eV, the mean ε₂, smoothed by 0.1 eV, has peaks of 11 at 3.1 eV, 14 at 3.9 eV, 13 at 5.2 eV and 2.9 at 7.5 eV.", "The mean index rises by 0.5954 from 656 to 486 nm, for an Abbe number of 3.7, which doesn't count, since the crystal absorbs at or near those wavelengths.", "Sunlight (AM1.5G) offers 10.0 mA/cm² above the band gap of 2.24 eV, of which a film 500 nm thick on a mirror, with no reflection at its front, absorbs 4.0 by direct transitions. With only the radiative loss of a perfect absorber with that gap, a film's efficiency would be 7.0%.", "Spin–orbit coupling, which is left out, narrows the least direct gap by 0.54 eV, and may move the onsets by as much. The absorption at 589 nm could then be much stronger. A solar cell's efficiency could be far from this one."]}, "run_times": {"this_property": ["HSE06 single point with band energies (12 atoms, 30 k-points, bands at 6 k-points): 16 s on 16 vCPUs (AMD EPYC).", "r²SCAN+rVV10 single point with independent-particle optics (12 atoms, 48 k-points, 151 bands, k·p interpolation between the k-points): 2.8 min on 4 vCPUs (Intel Xeon).", "r²SCAN+rVV10 single point with independent-particle optics (12 atoms, 48 k-points, 1 k-point for the optics, 28 empty bands): 67 s on 4 vCPUs (Intel Xeon).", "Together these used 20 vCPU-minutes."]}}